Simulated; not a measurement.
{"formula": "TiTeSe4", "space_group": "Imma", "property": "Seebeck coefficient against doping and temperature", "of": {"carriers": "holes"}, "method": {"name": "Boltzmann equation at a constant relaxation time, on r²SCAN's bands with spin–orbit coupling and without rVV10", "program": "The DFT code and BoltzTraP2 26.3.1", "known_error": "In our tests on 18 doped crystals with gaps under 1 eV in r²SCAN, it missed 76 measured coefficients by 24 μV/K in the median, and nine in ten by under 100."}, "notes": ["BoltzTraP2 interpolated the bands from 313 k-points that symmetry leaves distinct, and misses further points near the edges by about 3 meV.", "The undoped values hang on the gap, and the coefficient above all on the assumption that electrons and holes have the same relaxation time.", "Each mass is that of one parabolic band with as many holes and the same conductivity or Seebeck coefficient. Those are of the holes alone, and count the undoped crystal's own among them.", "The values without an axis are for grains of all orientations side by side.", "While one sign of carrier conducts, the coefficient depends on how the relaxation time changes with energy, and not on its length. The second set of values has scattering in proportion to the density of states, which in doped crystals missed measurements by more, nearly always falling short, and sometimes had the wrong sign.", "Doping only moves the Fermi level in the static crystal's bands, which is crude at 10²¹ per cm³. Phonon drag and polarons are left out, and whether the crystal can be so doped or so heated isn't calculated."], "caution": "Some of these results are doubtful; see the notes after them.", "structure": {"cell": {"a": 7.315, "b": 7.739, "c": 10.918}, "sites": [["Ti", "4c", 0.25, 0.25, 0.25], ["Te", "4a", 0, 0, 0], ["Se", "8h", 0, 0.0144, 0.2514], ["Se", "8i", 0.2292, 0.25, 0.4861]], "relaxed_in": "r²SCAN+rVV10", "starting_structure": "a calculated one from the Alexandria database"}, "values": {"net_doping_per_cm3": [1e+18, 1e+19, 1e+20, 1e+21], "seebeck_coefficient_microvolt_per_K": {"300 K": [213, 92, 66, null], "600 K": [105, 158, 121, null], "900 K": [99, 122, 162, 87]}, "seebeck_coefficient_with_scattering_by_density_of_states_microvolt_per_K": {"300 K": [156, 26, -16, null], "600 K": [119, 73, -14, null], "900 K": [79, 71, 12, -41]}, "seebeck_coefficient_by_axis_microvolt_per_K": {"a": {"300 K": [190, 96, 60, null], "600 K": [-49, 106, 118, null], "900 K": [-35, 7, 155, 124]}, "b": {"300 K": [212, 88, 85, null], "600 K": [144, 176, 145, null], "900 K": [149, 167, 187, 86]}, "c": {"300 K": [226, 92, 62, null], "600 K": [210, 180, 113, null], "900 K": [190, 190, 155, 59]}}, "conductivity_over_relaxation_time_1e18_per_ohm_m_s": {"300 K": [0.22, 1.6, 8.7, null], "600 K": [0.9, 1.5, 7.9, null], "900 K": [2.7, 3.0, 6.9, 32]}, "conductivity_over_relaxation_time_by_axis_1e18_per_ohm_m_s": {"a": {"300 K": [0.18, 1.3, 7.2, null], "600 K": [0.98, 1.3, 6.4, null], "900 K": [3.0, 3.1, 5.9, 32]}, "b": {"300 K": [0.13, 0.9, 5.4, null], "600 K": [0.5, 0.88, 5.2, null], "900 K": [1.6, 1.8, 4.7, 26]}, "c": {"300 K": [0.35, 2.5, 14, null], "600 K": [1.2, 2.3, 12, null], "900 K": [3.5, 4.0, 10, 40]}}, "undoped_seebeck_coefficient_microvolt_per_K": {"300 K": 142, "600 K": 90, "900 K": 96}, "undoped_seebeck_coefficient_with_scattering_by_density_of_states_microvolt_per_K": {"300 K": 264, "600 K": 125, "900 K": 80}, "undoped_seebeck_coefficient_by_axis_microvolt_per_K": {"a": {"300 K": -102, "600 K": -76, "900 K": -40}, "b": {"300 K": 204, "600 K": 134, "900 K": 146}, "c": {"300 K": 330, "600 K": 213, "900 K": 190}}, "undoped_conductivity_over_relaxation_time_1e18_per_ohm_m_s": {"300 K": 0.067, "600 K": 0.86, "900 K": 2.7}, "undoped_conductivity_over_relaxation_time_by_axis_1e18_per_ohm_m_s": {"a": {"300 K": 0.076, "600 K": 0.97, "900 K": 3.0}, "b": {"300 K": 0.038, "600 K": 0.47, "900 K": 1.6}, "c": {"300 K": 0.086, "600 K": 1.1, "900 K": 3.5}}, "undoped_carriers_of_each_sign_per_cm3": {"300 K": 2.5e+17, "600 K": 5.1e+18, "900 K": 2.6e+19}, "fermi_level_below_the_valence_band_top_eV": {"300 K": [0.0, 0.11, 0.29, null], "600 K": [0.02, 0.07, 0.25, null], "900 K": [0.07, 0.08, 0.2, 0.47]}, "conductivity_mass_in_electron_masses": {"300 K": [0.14, 0.18, 0.32, null], "600 K": [0.21, 0.23, 0.36, null], "900 K": [0.34, 0.35, 0.43, 0.87]}, "seebeck_mass_in_electron_masses": {"300 K": [0.12, 0.15, 0.49, null], "600 K": [0.2, 0.22, 0.49, null], "900 K": [0.39, 0.4, 0.56, 1.0]}, "highest_power_factor_over_relaxation_time_1e10_W_per_m_K2_s": {"300 K": 5.0, "600 K": 15, "900 K": 26}, "doping_at_that_power_factor_per_cm3": {"300 K": 2e+20, "600 K": 3e+20, "900 K": 5e+20}, "seebeck_coefficient_at_that_power_factor_microvolt_per_K": {"300 K": 57, "600 K": 93, "900 K": 113}, "with_a_coefficient_of_at_least_100_microvolt_per_K": {"highest_power_factor_over_relaxation_time_1e10_W_per_m_K2_s": {"300 K": 1.4, "600 K": 14}, "doping_at_that_power_factor_per_cm3": {"300 K": 6e+18, "600 K": 2e+20}, "seebeck_coefficient_at_that_power_factor_microvolt_per_K": {"300 K": 115, "600 K": 101}}, "gap_of_these_bands_eV": 0.16}, "ground_state": {"method": "r²SCAN+rVV10", "program": "dft", "energy_above_hull_meV_per_atom": 25, "magnetic_order": "none"}, "notes_on_the_results": {"notes": ["The undoped crystal's own electrons and holes change the coefficient by 10 μV/K or more up to 10¹⁸ per cm³ at 300 K, up to 10¹⁹ at 600 K and up to 10²⁰ at 900 K, and the second set's often at heavier doping and lower temperature too. Those values hang on the gap, and on giving electrons and holes the same relaxation time. r²SCAN usually makes a gap too narrow. HSE06 gives these bands a gap of 0.45 eV.", "The bands have a gap of 0.16 eV, against a gap of 0.17 eV without spin–orbit coupling.", "Within 0.3 eV of their top, the valence bands have maxima at the zone-boundary point k = (0, 0, 1) (one valley). Here k is in the reciprocal axes of the conventional cell. Valleys with a barrier of under 15 meV between them count as one.", "A null Seebeck coefficient at one doping is where the Fermi level would lie over 0.5 eV beyond the gap, which wasn't calculated.", "The highest power factor is sought among the dopings of 10¹⁷ to 10²¹ per cm³ that give the coefficient the carriers' own sign, and leave the Fermi level within 0.5 eV of the gap. At 300 and 600 K its coefficient is under 100 μV/K in size, so the carriers' own conduction of heat would leave a poor thermoelectric.", "The remaining notes are on the crystal's structure and ground state.", "In r²SCAN+rVV10, a gap as narrow as this crystal's is often half the real one, or less."]}, "run_times": {"this_property": ["r²SCAN single point, 2 runs (12 atoms): 15 s (45 k-points) and 22 s (5×5×5 k-mesh) on 4 vCPUs (AMD EPYC).", "r²SCAN single point with band energies (12 atoms, 72 k-points, bands at 73 k-points): 12 s on 16 vCPUs (AMD EPYC).", "r²SCAN single point with band energies, 2 runs (12 atoms, 72 k-points): 17 s (bands at 4 k-points) and 19 s (bands at 8 k-points) on 4 vCPUs (AMD EPYC).", "r²SCAN+SOC single point with band energies, 4 runs (12 atoms, 72 k-points): from 30 s (bands at 27 k-points) to 57 s (bands at 154 k-points) on 16 vCPUs, summing to 2.6 min.", "BoltzTraP2, band interpolation and Boltzmann transport (12 atoms, 11 bands, 313 irreducible k-points): 10 s on 4 vCPUs (AMD EPYC).", "BoltzTraP2, band interpolation and search for valleys (12 atoms, 11 bands, 313 irreducible k-points): 8 s on 4 vCPUs (AMD EPYC).", "Together these used 52 vCPU-minutes."]}}